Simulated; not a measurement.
{"formula": "C20H16Br2CuN8O8", "space_group": "P-1", "property": "orbital make-up of the electronic states", "method": {"name": "r²SCAN+rVV10, with Löwdin's projections of the states", "program": "our DFT code", "known_error": "In our tests on 61 crystals, our DFT code and VASP agreed within 0.05 eV on a centre and 1 point on a share nine times in ten, but another choice of orbitals often changes a share by 10 to 60% of itself, and typically moves a centre by 0.1 eV, or by 0.3 for an early metal's d and 0.7 for a metal's p."}, "notes": ["Our DFT code projects the states on free atoms' orbitals, made orthogonal by Löwdin's method, and our own script averages over energy, so counts and shares are approximate.", "A shell's centre is the mean energy of the middle 80% of its filled states, over all its element's atoms, and its marks are the means around their 10% and 90% points. Its count includes its share of the bonds, so a formally empty shell has one too.", "Energies are from the valence-band top, and states are counted down to −12 eV. A shell may have gaps between its marks, so its centre is a mean and needn't be a level. Weight in a distant band can pull a mark far out, and the centre too.", "The shares of the highest filled and the lowest empty state are means over any states that are degenerate with them. Those within 0.3 eV can differ, since a flatter band nearby can outweigh that state.", "The rest of the states lies in shells that aren't named, such as most elements' outer s, or in no orbital, as between the atoms. Most metals' empty p shells aren't projected on, so their neighbours' counts and shares take in part of that weight.", "These states are calculated without spin–orbit coupling, which would split Br 4p.", "The remaining notes are on the crystal's structure and ground state.", "Without a U, the gap in r²SCAN+rVV10 of a compound with moments on an open d shell can be several times too narrow.", "r²SCAN+rVV10 can choose the wrong magnetic order, or give one to a crystal that really has none."], "caution": "Some of these results are doubtful; see the notes after them.", "structure": {"cell": {"a": 7.076, "b": 8.328, "c": 9.736, "alpha": 81.77, "beta": 82.57, "gamma": 88.56}, "sites": [["Cu", "1a", 0, 0, 0], ["C", "2i", 0.001, 0.3635, 0.708], ["C", "2i", 0.0833, 0.6542, 0.4044], ["C", "2i", 0.121, 0.0679, 0.2965], ["C", "2i", 0.178, 0.2661, 0.7429], ["C", "2i", 0.2661, 0.586, 0.4411], ["C", "2i", 0.2779, 0.0204, 0.3616], ["C", "2i", 0.291, 0.7724, 0.8463], ["C", "2i", 0.3013, 0.9273, 0.1613], ["C", "2i", 0.3462, 0.8477, 0.0404], ["C", "2i", 0.4609, 0.7034, 0.8778], ["O", "2i", 0.1987, 0.2382, 0.8705], ["O", "2i", 0.2838, 0.2185, 0.6434], ["O", "2i", 0.3071, 0.6272, 0.5599], ["O", "2i", 0.3735, 0.5031, 0.3695], ["N", "2i", 0.1367, 0.0098, 0.171], ["N", "2i", 0.2205, 0.8623, 0.9481], ["N", "2i", 0.3908, 0.9313, 0.2744], ["N", "2i", 0.4932, 0.7528, 0.0009], ["H", "2i", 0.0104, 0.7333, 0.4736], ["H", "2i", 0.0008, 0.139, 0.3329], ["H", "2i", 0.2191, 0.76, 0.7579], ["H", "2i", 0.3174, 0.0459, 0.4596], ["H", "2i", 0.4334, 0.5768, 0.5815], ["H", "2i", 0.3852, 0.2628, 0.9487], ["H", "2i", 0.4405, 0.3729, 0.1775], ["H", "2i", 0.5205, 0.8756, 0.2959], ["Br", "2i", 0.0877, 0.4989, 0.1608]], "relaxed_in": "r²SCAN+rVV10", "starting_structure": "a measured one from the Crystallography Open Database"}, "values": {"filled_shells": {"Cu 3d": {"electrons_per_atom": 9.3, "centre_eV": -2.36, "lower_mark_eV": -4.7, "upper_mark_eV": -0.8}, "C 2p": {"electrons_per_atom": 2.4, "centre_eV": -5.66, "lower_mark_eV": -10.1, "upper_mark_eV": -1.2}, "O 2p": {"electrons_per_atom": 4.6, "centre_eV": -4.05, "lower_mark_eV": -8.0, "upper_mark_eV": -1.2}, "N 2p": {"electrons_per_atom": 3.7, "centre_eV": -5.86, "lower_mark_eV": -10.7, "upper_mark_eV": -2.1}, "H 1s": {"electrons_per_atom": 0.6, "centre_eV": -7.52, "lower_mark_eV": -10.9, "upper_mark_eV": -4.9}, "Br 4p": {"electrons_per_atom": 4.9, "centre_eV": -2.66, "lower_mark_eV": -6.1, "upper_mark_eV": -1.0}}, "shares_within_0.3_eV_of_the_valence_band_top_percent": {"C 2p": 80, "N 2p": 16, "Cu 3d": 1, "Br 4p": 1, "O 2p": 1, "the rest": 1}, "shares_within_0.3_eV_of_the_conduction_band_bottom_percent": {"Cu 3d": 59, "N 2p": 23, "C 2p": 3, "H 1s": 1, "the rest": 13}, "shares_of_the_highest_filled_state_percent": {"C 2p": 79, "N 2p": 16, "Cu 3d": 3, "Br 4p": 1, "the rest": 1}, "shares_of_the_lowest_empty_state_percent": {"Cu 3d": 59, "N 2p": 23, "C 2p": 3, "H 1s": 1, "the rest": 13}, "other_spins_edge_below_the_valence_band_top_eV": 0.03, "other_spins_edge_above_the_conduction_band_bottom_eV": 0.59, "top_and_bottom_have_opposite_spins": false}, "ground_state": {"method": "r²SCAN+rVV10", "program": "our DFT code", "energy_above_hull_meV_per_atom": 239, "magnetic_order": "ferromagnetic", "kind_of_order_is_decided_in_this_method": false}, "notes_on_the_results": {"notes": ["What a shell has below the lowest energy that is counted, as in the 2s bands of N, O and F, is left out, so its count can be short. That limit may run through a band here, so the marks and centres of C 2p, N 2p and H 1s may depend on it.", "The remaining notes are on the crystal's structure and ground state.", "Its volume ends 6% smaller than in the measured structure from which it began. The calculation leaves out thermal and zero-point expansion.", "The magnetic order is undecided, since the lowest states are too close to rank with confidence. The spins lie 7.1 Å or more apart and hardly couple, so they would be paramagnetic at all but the lowest temperatures."]}, "run_times": {"this_property": ["Our DFT code, r²SCAN+rVV10 single point with density of states (55 atoms, 36 k-points, 336-point k-mesh for the density of states, spin-polarised): 8.7 min on 16 vCPUs (AMD EPYC)."]}}